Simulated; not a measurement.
{"material": "amorphous P₂O₅ on monolayer MoS₂", "family": "amorphous insulators on monolayer channels", "design": {"channel": "MoS2", "host": "P", "guest": null, "share": 0.2, "nitrogen": 0}, "what": "one periodic stack of amorphous P₂O₅ and monolayer MoS₂, with two interfaces", "formula": "Mo12H8O89P34S24", "method": "A stack is periodic, with one perfect trigonal prismatic sheet of 12 formula units between the two faces of a film of the insulator. The film was melted and quenched alone by the learned potential PET-MAD, with every mass set to 25 u, and four hydrogens on each face, which extra anions balance (two H₂O in an oxide). Restraints kept it within 21 Å, the anions apart, and each hydrogen on an anion near its face. That potential, with D3's dispersion, laid the sheet on the film and set the stack's height. Then r²SCAN+rVV10 relaxed its atoms for up to about eight steps at Γ, and r²SCAN at one other k-point lined up the sheet and the film's middle by the potentials at their atoms. The insulator's edges are medians over 6 cells of the glass alone, which PET-MAD quenched and r²SCAN relaxed. They are from PBE0 with 1/ε∞ of exact exchange, in one snapshot of PET-MAD's zero-point and 300 K vibrations. The sheet is cut from the 2H crystal, as r²SCAN+rVV10 relaxes that. Its edges are the free sheet's in HSE06, each moved as spin–orbit coupling moves r²SCAN's. The code is our DFT code, but for the crystal, the spin–orbit shifts and the glass's ε∞, which are VASP's.", "check_against_measurements": {"summary": "This method failed its check, against 20 barriers for holes by photoemission on MoS₂ and WS₂ of one or more layers. A change of insulator was 1.31 eV off (root mean square), where 0.5 was allowed and predicting no change gives 1.28. The values were 1.0 eV off, and the worst, one each of TiO₂ and ZnO, 2.5 eV. Three changes of channel on silica were 0.95 eV off, against 0.57. Six conduction edges by internal photoemission were from 0.4 eV too low to 1.4 eV too high. These figures are from before hydrogen was tethered to the anions in the melt. The channel's gap, which the barrier for electrons subtracts, is unchecked, as are the density, the permittivity and the bonds.", "properties": {}}, "caveats": ["The barriers rest on the dipoles of the film's faces, which the potential and the assumed amount of hydrogen set, and the standard errors leave that out. The potential feels no long-range field, and nothing keeps a film unpolarised. So a stack's barriers are for the film's middle, between faces whose own can differ by 2 eV. An insulator that is grown on a sheet may meet it quite differently, and its screening of the sheet's gap isn't included.", "A stack has a gap if r²SCAN gives it over 0.3 eV at its one k-point. The others are averaged in, and the mean is unsound if they are the majority.", "By our own rule, a cell is partly crystallised if its cations' strongest Bragg peak is over half a perfect crystal's. Glassy ones have 0.15 to 0.4 of it, and some lie between.", "The hybrid's gaps of these glasses can miss those of real films by about 2 eV either way. Silica's is 9.9 eV against a measured 8.9 (Afanas'ev and Stesmans, 2000).", "The quick quench leaves defects in some films, such as molecules of water, or silicon with under four anions."], "this_stack": {"electron_barrier_ev": 1.307, "hole_barrier_ev": 5.513, "r2scan_gap_at_one_k_point_ev": 2.123}, "mean_of_all_stacks": {"electron_barrier_ev": 2.733, "hole_barrier_ev": 4.087, "percent_with_a_gap": 68.75}, "partly_crystallised": false, "strongest_bragg_peak_of_the_cations": 0.209, "closest_pair_across_without_hydrogen": {"atoms": "S–O", "angstrom": 2.91}, "hydrogens_on_no_anion": 0, "oxygens_with_two_or_more_hydrogens": 1, "quench_ps": 14.7, "structure_from_learned_potential": {"lattice_angstrom": [[11.0, 0.0, 0.0], [-5.5, 9.526, 0.0], [0.0, 0.0, 27.822]], "sites_fractional": [["Mo", 0.1703, 0.6657, 0.0587], ["S", 0.8351, 0.3311, 0.0039], ["S", 0.8362, 0.3332, 0.1158], ["Mo", 0.335, 0.9985, 0.0609], ["S", 0.0021, 0.6663, 0.0034], ["S", 0.0042, 0.6631, 0.114], ["Mo", 0.1681, 0.165, 0.0611], ["S", 0.8355, 0.833, 0.0047], ["S", 0.8353, 0.8324, 0.1167], ["Mo", 0.3356, 0.4992, 0.0601], ["S", 0.0018, 0.164, 0.0049], ["S", 0.0018, 0.1664, 0.1166], ["Mo", 0.5028, 0.8328, 0.0602], ["S", 0.1696, 0.4979, 0.0035], ["S", 0.1691, 0.5005, 0.1152], ["Mo", 0.5022, 0.3328, 0.0609], ["S", 0.1675, 0.9979, 0.0056], ["S", 0.168, 0.998, 0.1169], ["Mo", 0.6691, 0.6664, 0.0605], ["S", 0.3351, 0.3311, 0.0048], ["S", 0.3354, 0.3333, 0.1166], ["Mo", 0.8352, 0.9989, 0.0608], ["S", 0.5028, 0.6663, 0.0043], ["S", 0.502, 0.6659, 0.1161], ["Mo", 0.669, 0.1653, 0.0604], ["S", 0.3374, 0.8349, 0.0041], ["S", 0.3351, 0.8312, 0.1159], ["Mo", 0.8352, 0.4982, 0.0593], ["S", 0.5013, 0.1662, 0.0055], ["S", 0.5026, 0.166, 0.1167], ["Mo", 0.0013, 0.8315, 0.0606], ["S", 0.6672, 0.4995, 0.0046], ["S", 0.6705, 0.5001, 0.1162], ["Mo", 0.0026, 0.3321, 0.06], ["S", 0.6698, 0.9996, 0.0046], ["S", 0.6688, 0.9995, 0.1163], ["P", 0.0549, 0.6653, 0.2407], ["P", 0.2749, 0.299, 0.7921], ["O", 0.7248, 0.7009, 0.3452], ["O", 0.1602, 0.8011, 0.413], ["O", 0.876, 0.431, 0.3677], ["O", 0.9969, 0.716, 0.2869], ["O", 0.3959, 0.1899, 0.6651], ["O", 0.5364, 0.647, 0.2794], ["P", 0.4716, 0.9092, 0.8792], ["P", 0.525, 0.2555, 0.6284], ["O", 0.6915, 0.0397, 0.5681], ["P", 0.5642, 0.4972, 0.6768], ["O", 0.5634, 0.3288, 0.3861], ["O", 0.6094, 0.329, 0.9029], ["O", 0.5297, 0.8695, 0.2977], ["P", 0.3712, 0.5026, 0.3961], ["O", 0.4476, 0.9495, 0.8249], ["O", 0.756, 0.3649, 0.4522], ["O", 0.0294, 0.1586, 0.4315], ["O", 0.1174, 0.2364, 0.7743], ["O", 0.5997, 0.1792, 0.6278], ["P", 0.0398, 0.2127, 0.723], ["P", 0.1878, 0.1151, 0.8735], ["P", 0.0418, 0.9575, 0.7165], ["O", 0.5976, 0.6346, 0.6472], ["O", 0.9638, 0.3472, 0.4397], ["O", 0.7462, 0.0903, 0.4816], ["P", 0.7295, 0.4288, 0.8683], ["O", 0.6956, 0.816, 0.5442], ["O", 0.8761, 0.7447, 0.8269], ["P", 0.0926, 0.8482, 0.4466], ["O", 0.3327, 0.4311, 0.8175], ["O", 0.2017, 0.4014, 0.2111], ["O", 0.042, 0.9266, 0.7724], ["O", 0.628, 0.9459, 0.8813], ["O", 0.6941, 0.7286, 0.8877], ["O", 0.4076, 0.7227, 0.2245], ["P", 0.3722, 0.053, 0.3115], ["O", 0.2415, 0.1303, 0.4058], ["O", 0.4064, 0.2098, 0.313], ["P", 0.621, 0.2624, 0.4795], ["O", 0.3074, 0.2812, 0.5184], ["O", 0.3242, 0.8768, 0.7439], ["O", 0.6463, 0.8753, 0.6303], ["O", 0.6623, 0.5092, 0.8372], ["O", 0.4218, 0.4876, 0.443], ["O", 0.8173, 0.578, 0.8984], ["O", 0.4605, 0.046, 0.2649], ["O", 0.044, 0.9819, 0.8581], ["P", 0.5588, 0.7479, 0.6657], ["P", 0.3009, 0.2417, 0.6932], ["P", 0.1779, 0.2985, 0.5361], ["P", 0.9061, 0.7592, 0.2535], ["O", 0.9844, 0.8887, 0.551], ["O", 0.3578, 0.2897, 0.7472], ["O", 0.1378, 0.8197, 0.8337], ["O", 0.3691, 0.3834, 0.358], ["O", 0.9623, 0.7152, 0.2074], ["O", 0.2259, 0.949, 0.3149], ["P", 0.0299, 0.0301, 0.5774], ["O", 0.1454, 0.0814, 0.6111], ["O", 0.5458, 0.1192, 0.4529], ["O", 0.7206, 0.1298, 0.2924], ["P", 0.7264, 0.9179, 0.5815], ["O", 0.0153, 0.5181, 0.2381], ["O", 0.745, 0.1735, 0.3989], ["P", 0.757, 0.6552, 0.8644], ["P", 0.6453, 0.0539, 0.4358], ["P", 0.091, 0.0652, 0.3945], ["O", 0.2679, 0.1743, 0.8236], ["O", 0.0586, 0.1362, 0.5338], ["O", 0.5732, 0.4534, 0.3063], ["P", 0.4608, 0.3593, 0.5382], ["P", 0.6366, 0.8648, 0.7622], ["P", 0.076, 0.8218, 0.5309], ["O", 0.1693, 0.2666, 0.6865], ["O", 0.6236, 0.5222, 0.7246], ["O", 0.0177, 0.0488, 0.3495], ["O", 0.5353, 0.5055, 0.5508], ["O", 0.7482, 0.635, 0.258], ["P", 0.5729, 0.031, 0.2987], ["O", 0.2077, 0.7784, 0.2307], ["O", 0.4814, 0.0408, 0.9059], ["O", 0.4529, 0.2506, 0.5775], ["O", 0.5292, 0.3233, 0.491], ["O", 0.9112, 0.2714, 0.544], ["O", 0.7513, 0.8939, 0.7943], ["O", 0.3639, 0.7701, 0.8946], ["O", 0.124, 0.7626, 0.5672], ["O", 0.1849, 0.9395, 0.4939], ["P", 0.6513, 0.6176, 0.3037], ["O", 0.0108, 0.9217, 0.4281], ["O", 0.188, 0.4098, 0.4], ["O", 0.8085, 0.3752, 0.8435], ["O", 0.6158, 0.4177, 0.6408], ["O", 0.9624, 0.0476, 0.7166], ["O", 0.5734, 0.9121, 0.4192], ["O", 0.4885, 0.0416, 0.3449], ["P", 0.8403, 0.3381, 0.408], ["O", 0.3996, 0.4038, 0.671], ["O", 0.2747, 0.0893, 0.9069], ["O", 0.1487, 0.3618, 0.4893], ["O", 0.1989, 0.0727, 0.7089], ["O", 0.9159, 0.8964, 0.2531], ["P", 0.5337, 0.7752, 0.2549], ["O", 0.403, 0.6262, 0.3679], ["O", 0.9744, 0.836, 0.6858], ["P", 0.0881, 0.3143, 0.4376], ["O", 0.5987, 0.9859, 0.751], ["O", 0.1345, 0.2157, 0.8902], ["O", 0.8862, 0.0061, 0.5994], ["O", 0.4759, 0.7647, 0.7799], ["O", 0.9826, 0.7323, 0.4856], ["O", 0.672, 0.8632, 0.2271], ["O", 0.2006, 0.3758, 0.58], ["O", 0.9536, 0.2757, 0.718], ["O", 0.6549, 0.807, 0.7123], ["P", 0.439, 0.8913, 0.773], ["P", 0.7692, 0.1652, 0.5329], ["O", 0.4129, 0.7055, 0.6714], ["P", 0.0353, 0.8609, 0.8226], ["O", 0.6654, 0.2291, 0.5291], ["P", 0.4809, 0.342, 0.3477], ["H", 0.1213, 0.4028, 0.2244], ["H", 0.2777, 0.4954, 0.2169], ["H", 0.2821, 0.75, 0.2295], ["H", 0.7664, 0.8887, 0.2411], ["H", 0.3913, 0.0421, 0.906], ["H", 0.5854, 0.2299, 0.9013], ["H", 0.2061, 0.3146, 0.8902], ["H", 0.6455, 0.8669, 0.8796]]}, "structure_after_r2scan": {"lattice_angstrom": [[11.0, 0.0, 0.0], [-5.5, 9.526, 0.0], [0.0, 0.0, 27.822]], "sites_fractional": [["Mo", 0.1444, 0.6429, 0.0588], ["S", 0.8103, 0.3086, 0.0031], ["S", 0.8101, 0.3095, 0.1155], ["Mo", 0.3097, 0.976, 0.0599], ["S", 0.9773, 0.6438, 0.0032], ["S", 0.9772, 0.6399, 0.1145], ["Mo", 0.1433, 0.1427, 0.0602], ["S", 0.8103, 0.8097, 0.004], ["S", 0.8098, 0.8085, 0.1166], ["Mo", 0.3102, 0.4762, 0.0596], ["S", 0.9765, 0.1421, 0.0041], ["S", 0.977, 0.1436, 0.1164], ["Mo", 0.4769, 0.8096, 0.0597], ["S", 0.1438, 0.4755, 0.0032], ["S", 0.1438, 0.4772, 0.1155], ["Mo", 0.4769, 0.3098, 0.0596], ["S", 0.1419, 0.9754, 0.0043], ["S", 0.1435, 0.9758, 0.1164], ["Mo", 0.6436, 0.643, 0.06], ["S", 0.3094, 0.3089, 0.0035], ["S", 0.3108, 0.3101, 0.1159], ["Mo", 0.8105, 0.9759, 0.0604], ["S", 0.4773, 0.6432, 0.0036], ["S", 0.4765, 0.6426, 0.116], ["Mo", 0.6436, 0.1425, 0.0596], ["S", 0.3111, 0.8109, 0.0033], ["S", 0.3098, 0.809, 0.1156], ["Mo", 0.8099, 0.4754, 0.059], ["S", 0.4764, 0.1431, 0.0042], ["S", 0.477, 0.143, 0.1159], ["Mo", 0.9765, 0.8089, 0.0602], ["S", 0.6431, 0.4771, 0.0035], ["S", 0.6441, 0.4759, 0.1157], ["Mo", 0.977, 0.3096, 0.0597], ["S", 0.6448, 0.9755, 0.004], ["S", 0.6431, 0.9763, 0.116], ["P", 0.0654, 0.6926, 0.2462], ["P", 0.2827, 0.2807, 0.7972], ["O", 0.7408, 0.7303, 0.3493], ["O", 0.163, 0.8309, 0.4082], ["O", 0.8891, 0.477, 0.3734], ["O", 0.0063, 0.7489, 0.2907], ["O", 0.3937, 0.1885, 0.6637], ["O", 0.5503, 0.6833, 0.2856], ["P", 0.4987, 0.8898, 0.877], ["P", 0.5216, 0.254, 0.6269], ["O", 0.6849, 0.0395, 0.5625], ["P", 0.5687, 0.4992, 0.676], ["O", 0.5723, 0.3551, 0.3882], ["O", 0.6094, 0.304, 0.9011], ["O", 0.5311, 0.8991, 0.2985], ["P", 0.3817, 0.5254, 0.4039], ["O", 0.4638, 0.9388, 0.8247], ["O", 0.755, 0.3825, 0.455], ["O", 0.0249, 0.1835, 0.434], ["O", 0.1273, 0.2295, 0.7778], ["O", 0.5958, 0.1771, 0.6242], ["P", 0.0484, 0.2089, 0.7274], ["P", 0.1993, 0.0758, 0.8733], ["P", 0.0492, 0.9537, 0.7159], ["O", 0.5942, 0.6286, 0.6432], ["O", 0.9725, 0.3814, 0.4435], ["O", 0.7551, 0.1113, 0.4779], ["P", 0.7314, 0.3974, 0.8663], ["O", 0.7054, 0.8307, 0.5314], ["O", 0.8911, 0.7092, 0.8219], ["P", 0.0935, 0.8728, 0.4428], ["O", 0.345, 0.4062, 0.826], ["O", 0.2321, 0.4265, 0.2269], ["O", 0.038, 0.9084, 0.7701], ["O", 0.6541, 0.9261, 0.8718], ["O", 0.7181, 0.7117, 0.8828], ["O", 0.4178, 0.745, 0.2267], ["P", 0.375, 0.0863, 0.3124], ["O", 0.2388, 0.1599, 0.4079], ["O", 0.4151, 0.2455, 0.3149], ["P", 0.6156, 0.2688, 0.4771], ["O", 0.298, 0.2854, 0.5207], ["O", 0.3824, 0.9289, 0.7385], ["O", 0.6148, 0.8502, 0.616], ["O", 0.6694, 0.4824, 0.8347], ["O", 0.4229, 0.4961, 0.4506], ["O", 0.8281, 0.5476, 0.8945], ["O", 0.4616, 0.0773, 0.2662], ["O", 0.0593, 0.9388, 0.8573], ["P", 0.5518, 0.7418, 0.6592], ["P", 0.3074, 0.2402, 0.6967], ["P", 0.1727, 0.3072, 0.5397], ["P", 0.9186, 0.7907, 0.2553], ["O", 0.9858, 0.8992, 0.5492], ["O", 0.3686, 0.2866, 0.7498], ["O", 0.1546, 0.7918, 0.8173], ["O", 0.3828, 0.4175, 0.3626], ["O", 0.9764, 0.7435, 0.2108], ["O", 0.2269, 0.9897, 0.3163], ["P", 0.0197, 0.0336, 0.5783], ["O", 0.1313, 0.0856, 0.6136], ["O", 0.5541, 0.1326, 0.4466], ["O", 0.7205, 0.1596, 0.2952], ["P", 0.717, 0.9141, 0.5729], ["O", 0.0227, 0.5446, 0.246], ["O", 0.7663, 0.2123, 0.3968], ["P", 0.7717, 0.6283, 0.8608], ["P", 0.6655, 0.0816, 0.4294], ["P", 0.0892, 0.0939, 0.3951], ["O", 0.2671, 0.1437, 0.8219], ["O", 0.049, 0.1467, 0.5367], ["O", 0.5857, 0.487, 0.3098], ["P", 0.4543, 0.3593, 0.5374], ["P", 0.6502, 0.8533, 0.7559], ["P", 0.0784, 0.8367, 0.5268], ["O", 0.1772, 0.2658, 0.6903], ["O", 0.6394, 0.5369, 0.7219], ["O", 0.0163, 0.0828, 0.3506], ["O", 0.5366, 0.5053, 0.5499], ["O", 0.7588, 0.6679, 0.2608], ["P", 0.5728, 0.059, 0.2998], ["O", 0.2202, 0.8036, 0.2383], ["O", 0.5087, 0.0156, 0.9072], ["O", 0.446, 0.2508, 0.5768], ["O", 0.5108, 0.3136, 0.4894], ["O", 0.9017, 0.2812, 0.5455], ["O", 0.7544, 0.8428, 0.7842], ["O", 0.3927, 0.7479, 0.89], ["O", 0.1259, 0.7727, 0.5616], ["O", 0.1864, 0.9591, 0.4913], ["P", 0.6663, 0.6522, 0.3071], ["O", 0.0097, 0.9466, 0.4271], ["O", 0.1974, 0.4354, 0.4057], ["O", 0.8011, 0.3351, 0.8407], ["O", 0.615, 0.4148, 0.64], ["O", 0.9706, 0.0446, 0.7183], ["O", 0.6065, 0.9452, 0.4084], ["O", 0.487, 0.0686, 0.3461], ["P", 0.8515, 0.3743, 0.4104], ["O", 0.405, 0.4041, 0.6746], ["O", 0.2962, 0.0537, 0.9025], ["O", 0.146, 0.3774, 0.4945], ["O", 0.2074, 0.0712, 0.712], ["O", 0.9268, 0.9272, 0.2548], ["P", 0.5439, 0.8044, 0.257], ["O", 0.4194, 0.6576, 0.3807], ["O", 0.9881, 0.8416, 0.6811], ["P", 0.0908, 0.3394, 0.4415], ["O", 0.6419, 0.9947, 0.7567], ["O", 0.1366, 0.164, 0.8938], ["O", 0.8691, 0.9957, 0.598], ["O", 0.4861, 0.7654, 0.7695], ["O", 0.9856, 0.752, 0.481], ["O", 0.6829, 0.8942, 0.2305], ["O", 0.1997, 0.3832, 0.5842], ["O", 0.9605, 0.2704, 0.7228], ["O", 0.6631, 0.825, 0.7001], ["P", 0.4731, 0.9088, 0.771], ["P", 0.7642, 0.1727, 0.5308], ["O", 0.4061, 0.692, 0.6693], ["P", 0.0472, 0.8304, 0.8161], ["O", 0.6536, 0.2277, 0.5266], ["P", 0.4931, 0.3751, 0.3501], ["H", 0.1443, 0.4216, 0.2347], ["H", 0.2984, 0.5259, 0.2265], ["H", 0.2908, 0.7718, 0.233], ["H", 0.779, 0.9192, 0.2434], ["H", 0.417, 0.0142, 0.9068], ["H", 0.5936, 0.2082, 0.9047], ["H", 0.1991, 0.2453, 0.9131], ["H", 0.6712, 0.8468, 0.8753]]}, "definitions": "The barrier for holes is the channel's valence edge less the insulator's, and that for electrons is the insulator's conduction edge less the channel's. By our own rule, the glass's valence edge passes over one filled level for every 20 anions, which in oxides usually puts it 0.2 to 0.7 eV under the highest, and with nitrogen can put it further. Its conduction edge passes over up to as many empty levels that are spread over fewer than ten atoms.", "run_times": ["r²SCAN and HSE06 on the channel in our DFT code, 2 runs (3 to 12 atoms): 8 to 30 s each on 16 vCPUs (AMD EPYC, Intel Xeon).", "melt, quench and vibrations of the glass with PET-MAD, 6 runs (112 atoms): 2,227 to 4,585 s each on 4 vCPUs (AMD EPYC).", "r²SCAN relaxation of the glass in our DFT code, 6 runs (112 atoms): 419 to 1,302 s each on 16 vCPUs (AMD EPYC, Intel Xeon).", "levels of the glass in our DFT code, once with HSE06 and twice with dielectric-dependent PBE0, 6 runs (112 atoms): 231 to 445 s each on 16 vCPUs (AMD EPYC, Intel Xeon).", "melt and quench of the film with PET-MAD, 16 runs (131 atoms): 1,345 to 3,833 s each on 4 vCPUs (AMD EPYC, Intel Xeon).", "relaxation of the sheet on the film with PET-MAD and D3, 16 runs (167 atoms): 310 to 836 s each on 4 vCPUs (AMD EPYC, Intel Xeon).", "r²SCAN+rVV10 relaxation of the stack in our DFT code, 16 runs (167 atoms): 58 to 275 s each on 16 vCPUs (AMD EPYC, Intel Xeon)."]}